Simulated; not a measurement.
{"formula": "PtZn3", "space_group": "Pmmn", "property": "Bader charges", "method": {"name": "r²SCAN, with Bader's analysis of the density", "program": "our DFT code", "known_error": "In our tests on over 100 crystals, our DFT code's and VASP's mean charges of an element differed by 0.01 e in the median, and by about 0.3 e at most, in perchlorates, where our DFT code's match a calculation with all the electrons."}, "notes": ["A Bader charge is not an oxidation state: in a salt it's usually smaller, and in an alloy it also counts how the atoms share the space.", "Our own script averages the atoms' charges, and gives any maximum of the density on a bond between two like atoms of a non-metal or metalloid to those atoms.", "Electrons between the atoms, as in an electride, count as an atom's unless the density has a maximum there.", "The values leave out spin–orbit coupling."], "caution": "The crystal's structure or ground state is in some doubt; see the notes after the results.", "structure": {"origin_choice": 2, "cell": {"a": 4.372, "b": 5.333, "c": 4.813}, "sites": [["Pt", "2a", 0.25, 0.25, 0.1759], ["Zn", "2b", 0.25, 0.75, 0.139], ["Zn", "4e", 0.25, 0.0057, 0.6636]], "relaxed_in": "r²SCAN", "starting_structure": "a calculated one from the Alexandria database"}, "values": {"mean_charges_e": {"Pt": -1.14, "Zn": 0.38}, "mean_basin_volumes_Å3": {"Pt": 20.4, "Zn": 11.9}}, "ground_state": {"method": "r²SCAN", "program": "our DFT code", "energy_above_hull_meV_per_atom": 16, "magnetic_order": "none"}, "notes_on_the_results": {"notes": ["The remaining notes are on the crystal's structure and ground state.", "The crystal lies 16 meV per atom above another structure of this formula, one from the Materials Project in space group I4/mmm."]}, "run_times": {"this_property": ["Our DFT code, r²SCAN single point with Bader charges (8 atoms, 784 k-points): 35 s on 4 vCPUs (AMD EPYC)."]}}